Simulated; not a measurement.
{"formula": "BaH2", "space_group": "P6_3/mmc", "property": "elastic stiffness", "method": {"name": "r²SCAN, from the stresses under strains of about 1% with the atoms relaxed, at 0 K", "program": "dft", "known_error": "In our tests of r²SCAN on semiconductors and insulators without moments, the bulk modulus was typically 6% from the measured one (167 crystals), and the shear modulus 4%, mostly too high (57)."}, "notes": ["The constants are the independent ones, in Voigt's notation, with x along a and y in the plane of a and b.", "The first three moduli are a polycrystal's, as Hill's means of Reuss's and Voigt's bounds, and they give the sound speeds and the Debye temperature. The hydrostatic bulk modulus is a single crystal's, in the limit of zero pressure. The minimum conductivity is Cahill's estimate of what vibrations alone would carry in the same solid fully disordered, at high temperature, and isn't the crystal's.", "An elastically stable crystal can still have unstable vibrations.", "The remaining notes are on the crystal's structure and ground state.", "The gap in r²SCAN is typically 20 to 30% too narrow, by our tests."], "structure": {"cell": {"a": 4.439, "c": 5.995}, "sites": [["Ba", "2c", "1/3", "2/3", 0.25], ["H", "2a", 0, 0, 0], ["H", "2d", "1/3", "2/3", 0.75]], "relaxed_in": "r²SCAN", "starting_structure": "a calculated one from the Materials Cloud three-dimensional crystals database, as copied in the data set Massive Atomic Diversity"}, "values": {"bulk_modulus_GPa": 33.6, "shear_modulus_GPa": 20.9, "young_modulus_GPa": 51.9, "poisson_ratio": 0.24, "elastically_stable": true, "elastic_constants_GPa": {"C11": 74.0, "C12": 38.5, "C13": 13.2, "C33": 44.9, "C44": 23.1}, "density_g_per_cm3": 4.52, "hydrostatic_bulk_modulus_GPa": 31.4, "bulk_modulus_bounds_GPa": [31.4, 35.9], "shear_modulus_bounds_GPa": [20.4, 21.3], "universal_anisotropy_index": 0.37, "bulk_over_shear_modulus": 1.61, "young_moduli_along_x_y_z_GPa": [53.0, 53.0, 41.8], "linear_compressibilities_along_x_y_z_per_TPa": [6.74, 6.74, 18.3], "longitudinal_sound_speed_km_per_s": 3.69, "transverse_sound_speed_km_per_s": 2.15, "mean_sound_speed_km_per_s": 2.38, "debye_temperature_K": 276, "minimum_lattice_thermal_conductivity_W_per_m_K": 0.67}, "measured": ["Measured on BaH2 (Pnma): density 4.21 g/cm³ (298 K).", "Measured on BaH2 (distorted PbCl2 type, Pnma): density 4.15 g/cm³.", "Measured on BaH2 (Pnma): density 4.21 g/cm³ (273 K, printed as specific gravity)."], "ground_state": {"method": "r²SCAN", "program": "dft", "energy_above_hull_meV_per_atom": 20, "magnetic_order": "none"}, "notes_on_the_results": {"notes": ["The remaining notes are on the crystal's structure and ground state.", "The crystal lies 20 meV per atom above another structure of this formula, a measured one (COD 8103886) in space group Pnma."]}, "run_times": {"this_property": ["r²SCAN relaxation in a fixed cell for the elastic constants, 2 runs (6 atoms, 245 k-points, 1 step): 5 to 7 s each on 4 vCPUs (AMD EPYC).", "r²SCAN relaxation in a fixed cell for the elastic constants, 2 runs (6 atoms, 245 k-points, 3 steps): 6 to 7 s each on 16 vCPUs (AMD EPYC).", "Together these used 4.3 vCPU-minutes."]}}